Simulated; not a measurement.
{"guest": "In", "face": "γ-TiAl(110)", "about": "In in place of Ti, from the face inwards. That bears on whether it gathers at the face of a growing film of TiAl, or is buried in it. The face was cut from the crystal with a = 2.81, c = 4.06 Å, with Al outermost. Its indices are those of the usual four-atom cell, whose a is √2 times that one. In r²SCAN+rVV10 a thinner clean slab has a lower magnetic state, which isn't used.", "method": "Plane-wave PAW DFT in VASP 6.6.1, with its usual datasets at 450 eV. rev-vdW-DF2 made the structures, from the proposals of the learned potential PET-MAD. RPBE, BEEF-vdW and r²SCAN+rVV10 are single points on those, with all lengths scaled to each one's own lattice. The face is an ideal one, in a small cell with no other defect, and energies are electronic unless they say otherwise. The slab is Al30Ti24, 11.2 Å thick with its lowest 18 atoms held, in a cell of 0.68 nm² by 24.7 Å. Its k-mesh is 3×3 for structures and 4×4 shifted for energies, which are extrapolated from a Gaussian smearing of 0.2 eV, and have a dipole correction. The slab's runs have no spin, and each state was tested for a magnet from one start in rev-vdW-DF2. Against rev-vdW-DF2's, lengths are +1.2% in RPBE, +0.4% in BEEF-vdW, +0.0% in r²SCAN+rVV10. The guest is counted from InH3 less 3/2 H2, in the gas, and the atom that it replaces from solid Ti, which needn't be in equilibrium with this compound.", "search": "One Ti atom was replaced in each of 2 of its planes. At each site, PET-MAD relaxed 32 starts up to 1.5 Å off the site, and DFT the lowest one or two that stayed within 2.4 Å of it and left the other atoms on theirs. Any structure in which whole planes of the film had slid was set aside, even if lower, since these values are for the unfaulted film. The guest may be lower between the atoms, on top of the face, or where a neighbour has filled the site, none of which is sought here, and nor is any barrier.", "known_errors": ["Our check against measurements, mostly quoted ones, had only lone atoms in pure metals, with no halogen and only two on a lattice site. It added the interstitials' zero-point energies. For the deepest H's energy against the enthalpy of solution in the bulk, in 14 cases (H), rev-vdW-DF2 was off by a mean 0.11 eV (24% of their mean size), and by 21% in the changes between them, which met our mark. The first figure is 42% in RPBE, 52% in BEEF-vdW and 23% in r²SCAN+rVV10. For the face's state against the deepest, beside the enthalpy of segregation, in 15 cases (C, S, Si and H), rev-vdW-DF2 was off by a mean 0.29 eV (23% of their mean size), and by 56% in the changes between them, which missed our mark. The first figure is 25% in RPBE, 25% in BEEF-vdW and 30% in r²SCAN+rVV10. Those on a lattice site were off by 0.70 eV (50%) and 0.75 eV (79%), against measurements that we had marked beforehand as weak.", "In random samples, the differences between a case's states and tops moved by a mean 0.01 eV (1% of their mean size) and at most 0.10 eV, in 174 cases, with two more k-points each way in rev-vdW-DF2. Lone atoms' formation energies then moved by a mean 0.01 eV (1% of their mean size) and at most 0.14 eV, in 171 cases. The Bader charges' grid wasn't tested.", "Our DFT code, a second code with its own datasets, differed on the energies between states and tops by a mean 0.02 eV (1% of their mean size) and at most 0.14 eV, in 122 cases, and in r²SCAN+rVV10 by a mean 0.02 eV (1% of their mean size) and at most 0.15 eV, in 122 cases. It didn't repeat the formation energies.", "On lattice sites, a larger slab moved those differences in rev-vdW-DF2 by a mean 0.11 eV (13% of their mean size) and at most 0.53 eV, in 18 cases, and the formation energies by a mean 0.09 eV (5% of their mean size) and at most 0.59 eV, in 20 cases.", "Between the atoms, a larger slab moved those differences in rev-vdW-DF2 by a mean 0.08 eV (4% of their mean size) and at most 0.37 eV, in 9 cases, and the formation energies by a mean 0.05 eV (4% of their mean size) and at most 0.20 eV, in 9 cases.", "With three times the starts, on the same potential, 1 of 119 states and 1 of 15 tops were new or over 0.05 eV lower."], "sites": [{"site_under_the_outermost_atoms_Å": 1.3, "the_guest_lies": "in the site", "formation_energy_eV": {"rev-vdW-DF2": -1.83, "RPBE": -1.37, "BEEF-vdW": -1.59, "r²SCAN+rVV10": -1.75, "range": "0.46 eV, 28% of their mean size", "signs": "agree"}, "energy_over_that_at_4.2_Å_eV": {"rev-vdW-DF2": -0.68, "RPBE": -0.66, "BEEF-vdW": -0.69, "r²SCAN+rVV10": -0.59, "range": "0.10 eV, 15% of their mean size", "signs": "agree"}, "in_rev-vdW-DF2": {"move_off_the_site_Å": 0.68, "height_over_the_clean_face's_outermost_atoms_Å": -0.63, "nearest_neighbours_Å": {"Al": [2.77, 2.77, 2.78, 2.78, 3.23, 3.23, 3.24, 3.24], "Ti": [2.86, 2.86]}, "bader_charge_e": -0.87, "largest_move_of_a_film_atom_Å": 0.27, "it_and_its_neighbours_Å": "In 0.00 0.00 -0.63; Al 2.62 -0.56 0.08; Al -2.62 0.56 0.08; Al 1.71 2.09 0.05; Al -1.71 -2.09 0.05; Ti -0.92 2.62 -1.30; Ti 0.92 -2.62 -1.30; Al -2.37 0.66 -2.72; Al 2.37 -0.67 -2.72; Al -1.46 -2.00 -2.72; Al 1.46 2.00 -2.72"}}, {"site_under_the_outermost_atoms_Å": 4.2, "the_guest_lies": "in the site", "formation_energy_eV": {"rev-vdW-DF2": -1.16, "RPBE": -0.71, "BEEF-vdW": -0.9, "r²SCAN+rVV10": -1.15, "range": "0.45 eV, 46% of their mean size", "signs": "agree"}, "in_rev-vdW-DF2": {"move_off_the_site_Å": 0.05, "height_over_the_clean_face's_outermost_atoms_Å": -4.11, "nearest_neighbours_Å": {"Ti": [2.78, 2.78, 2.79, 2.81], "Al": [2.91, 2.91, 2.91, 2.91, 2.91, 2.91, 2.91, 2.91]}, "bader_charge_e": -0.83, "largest_move_of_a_film_atom_Å": 0.1, "it_and_its_neighbours_Å": "In 0.00 0.00 -4.11; Ti -0.93 2.62 -4.13; Ti 0.93 -2.62 -4.13; Ti 0.00 0.00 -6.89; Ti 0.00 0.00 -1.30; Al 1.50 2.04 -5.55; Al -1.50 -2.04 -5.55; Al -2.43 0.67 -5.56; Al 2.43 -0.67 -5.56; Al 2.44 -0.67 -2.67; Al -2.44 0.67 -2.67; Al 1.50 2.04 -2.68; Al -1.50 -2.05 -2.68"}}], "run_times": ["rev-vdW-DF2 single points on a crystal at several volumes in VASP, 2 runs (2 atoms): 267 to 539 s each on 16 vCPUs (AMD EPYC, Intel Xeon).", "RPBE single points on a crystal at several volumes in VASP, 2 runs (2 atoms): 44 to 63 s each on 16 vCPUs (AMD EPYC).", "BEEF-vdW single points on a crystal at several volumes in VASP, 2 runs (2 atoms): 256 to 542 s each on 16 vCPUs (AMD EPYC, Intel Xeon).", "r²SCAN+rVV10 single points on a crystal at several volumes in VASP, 2 runs (2 atoms): 143 to 160 s each on 16 vCPUs (AMD EPYC).", "a search with the learned potential PET-MAD, 3 runs (54 atoms): 42 to 51 s each on 16 vCPUs (AMD EPYC).", "rev-vdW-DF2 relaxation of a slab in VASP, with the learned potential PET-MAD choosing the steps, 4 runs (54 atoms): 562 to 1,669 s each on 16 vCPUs (AMD EPYC, Intel Xeon).", "rev-vdW-DF2 single point on a slab in VASP, with Bader's charges by critic2, 3 runs (54 atoms): 651 to 2,802 s each on 16 vCPUs (AMD EPYC).", "RPBE, BEEF-vdW and r²SCAN+rVV10 single points on a slab in VASP, 3 runs (54 atoms): 2,292 to 9,449 s each on 16 vCPUs (AMD EPYC).", "rev-vdW-DF2 test for spin in VASP, 3 runs (54 atoms): 1,442 to 6,719 s each on 16 vCPUs (AMD EPYC).", "rev-vdW-DF2 relaxation of a molecule, and its single points in four functionals, in VASP, 2 runs (2 to 4 atoms): 132 to 344 s each on 16 vCPUs (AMD EPYC)."]}